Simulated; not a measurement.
{"formula": "Cu2Ga2Se3S", "space_group": "C2", "property": "point defect", "of": {"defect": "Mg on Ga's site"}, "method": {"name": "HSE06 supercell at one k-point, with the atoms held where r²SCAN left them after a search in PBEsol, and corrected for its size", "program": "VASP 6.6.1, with our DFT code for the band gap and the permittivities, and pydefect 0.10.1 for the correction", "known_error": "Only two deep acceptors' levels were checked, which were 0.06 and 0.13 eV deeper than measured."}, "notes": ["Charges from +1 to −1 were calculated, in a supercell of 48 atoms whose images lie 10.3 Å apart. There, at one mean-value k-point, away from Γ, VASP relaxed six defect structures with PBEsol, and then, with r²SCAN, the best at each charge that the defect held. A relaxation stops, often at its first step in the second functional, once it is predicted to gain under 4 meV more in the first or 8 meV in the second, and that gain is counted. One that runs out of steps may have up to 50 meV left. The size correction (after Kumagai and Oba) uses a static permittivity of 11.0 to 11.8 by axis.", "Only the nearest neighbours are listed, so longer bonds may be left out.", "A shallow level's depth isn't the hybrid's own, since the model takes its mass and permittivity from the study in r²SCAN.", "The remaining notes are on the crystal's structure and ground state.", "r²SCAN puts Cu's and Ag's filled d levels too high, so such a compound's gap is typically 0.6 to 1.1 eV too narrow, and can close."], "caution": "Some of these results are doubtful; see the notes after them.", "structure": {"cell": {"a": 12.236, "b": 5.542, "c": 5.526, "beta": 116.53}, "sites": [["Cu", "4c", 0.1177, 0, 0.8518], ["Ga", "4c", 0.1232, 0.4804, 0.3787], ["Se", "2a", 0, 0.7396, 0], ["Se", "4c", 0.2502, 0.735, 0.7568], ["S", "2b", 0, 0.2409, 0.5]], "relaxed_in": "r²SCAN", "starting_structure": "a calculated one from the Open Quantum Materials Database"}, "values": {"host_band_gap_eV": 1.54, "stable_charges": [0, -1], "transition_levels": [{"charges": "0/-1", "above_valence_band_eV": 0.05, "below_conduction_band_eV": 1.49, "kind": "shallow acceptor"}]}, "ground_state": {"method": "r²SCAN", "program": "our DFT code", "energy_above_hull_meV_per_atom": 4, "magnetic_order": "none"}, "notes_on_the_results": {"notes": ["VASP then ran HSE06 on two of the defect's structures and on the perfect cell, with the atoms held. Those are the states that were stable in r²SCAN or might become so, and the hybrid hasn't tested any other charge. The valence-band top is the perfect cell's highest level, moved by r²SCAN's step from its k-point to the true top, and the gap of 1.5 eV is HSE06's by our DFT code.", "As the Fermi level rises through the gap, the defect's charge goes from 0 to −1. (0/−1) is shallow: no deeper state of its hole was found, and a hydrogen-like model with a calculated band mass of 0.45 free-electron masses binds it by roughly 0.048 eV. No positive state was found to be stable in the gap.", "Counting from the valence-band top, the study from r²SCAN's energies, in the same gap, has (0/−1) shallow, about 0.048 eV from the valence-band top by a hydrogen-like model.", "At a charge of −1, it has 1 S at 2.40 Å and 3 Se at 2.51 Å, where Ga had 1 S at 2.32 Å and 3 Se at 2.42 Å.", "In HSE06 some of the charge is in a band at a charge of 0, so that state is left out.", "These further numbers aren't settled. A state at a charge of 0 isn't counted, since some of the charge is in a band. If it is counted, then by HSE06's own states, at 0 and −1, (0/−1) lies 0.16 eV above the valence-band top. The energy of so spread a hole depends on the cell. At its one k-point, the perfect crystal's highest filled level lies 0.17 eV below the valence-band top, and the hole gains up to 0.13 eV by exchange with itself."]}, "run_times": {"this_property": ["Our DFT code, r²SCAN single point (8 atoms, 60 k-points): 14 s on 4 vCPUs (AMD EPYC).", "Our DFT code, HSE06 single point (8 atoms, 5×5×5 k-mesh): 1.7 min on 16 vCPUs (AMD EPYC).", "Our DFT code, r²SCAN single point with band energies (8 atoms, 135 k-points, bands at 4 k-points): 16 s on 4 vCPUs (AMD EPYC).", "Our DFT code, r²SCAN DFPT Γ-point phonons, permittivity and Born charges with their ground state (8 atoms, 245 k-points, further k-points of its own for the field's response): 2.4 min on 16 vCPUs (AMD EPYC).", "pydefect, finite-size charge corrections, 6 runs: 1 to 4 s each on 4 vCPUs (AMD EPYC), summing to 11 s.", "Its runs, timed or not, include those on the perfect crystal, and the semilocal search for the defect's structures."]}}